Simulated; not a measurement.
{"formula": "NaFe3(SO4)2(OH)6", "space_group": "C2", "property": "magnetic ground state among collinear orders", "method": {"name": "r²SCAN+U (U = 2.5 eV on Fe)", "program": "dft", "known_error": "On oxides and halides with a U in our tests, it told rightly whether a magnet has a net moment or is an antiferromagnet in 158 of 184, missed measured ordered moments by 0.3 μB on average, and gave an order to 10 of 11 that really have none. Its competing phases and elements may have used one too. Put on one zero, their energies agreed within 0.13 meV per atom in nine of ten, but about one magnetic run in fifty ended in another state."}, "notes": ["The moments are spins alone, and a site's is that within a sphere whose radius is about 0.4 of its atom's shortest bond.", "A label such as Fe2 counts that element's sites, in the structure's order.", "In our tests on oxides, the gap in r²SCAN with a U missed measured ones by 0.5 eV on average, and was about as often too wide as too narrow."], "caution": "Some of these results are doubtful; see the notes after them.", "values": {"magnetic_order": "antiferromagnetic", "kind_of_order_is_decided_in_this_method": true, "net_moment_μB_per_formula_unit": 0.0, "site_moments_μB": {"Fe2": [4.03, -4.03], "Fe1": [4.04, -4.04], "O6": [0.05, -0.05], "O4": [0.05, -0.05], "O5": [0.05, -0.05], "O1": [0.08, -0.08]}, "list_of_orders": [{"order": "the ground state's order (spins opposed in 2/3 of the Fe–Fe pairs at 3.68 Å, 1/3 at 5.89 Å and 1/3 at 6.37 Å)", "energy_meV_per_magnetic_atom": -73}, {"order": "spins opposed in 2/3 of the Fe–Fe pairs at 3.68 Å, 2/3 at 5.89 Å and 1/3 at 6.37 Å", "energy_meV_per_magnetic_atom": -73}, {"order": "spins opposed in 2/3 of the Fe–Fe pairs at 3.68 Å, 1/3 at 5.89 Å and 2/3 at 6.37 Å", "energy_meV_per_magnetic_atom": -73}, {"order": "spins opposed in 2/3 of the Fe–Fe pairs at 3.68 Å, 2/3 at 5.89 Å and 2/3 at 6.37 Å", "energy_meV_per_magnetic_atom": -73}, {"order": "parallel spins", "energy_meV_per_magnetic_atom": 0}]}, "structure": {"cell": {"a": 11.782, "b": 7.344, "c": 6.936, "beta": 121.2}, "sites": [["Na", "2a", 0, 0, 0], ["Fe", "2b", 0, 0.9816, 0.5], ["Fe", "4c", 0.249, 0.7327, 0.9998], ["H", "4c", 0.012, 0.6884, 0.6936], ["H", "4c", 0.0125, 0.2785, 0.692], ["H", "4c", 0.193, 0.4828, 0.7183], ["S", "4c", 0.1869, 0.4824, 0.3141], ["O", "4c", 0.069, 0.1708, 0.7434], ["O", "4c", 0.07, 0.7948, 0.7421], ["O", "4c", 0.098, 0.4832, 0.4037], ["O", "4c", 0.1613, 0.317, 0.1744], ["O", "4c", 0.1615, 0.6475, 0.1742], ["O", "4c", 0.1734, 0.9822, 0.4955], ["O", "4c", 0.2426, 0.483, 0.8827]], "relaxed_in": "r²SCAN+U (U = 2.5 eV on Fe)", "starting_structure": "a measured one from the Crystallography Open Database"}, "measured": ["The measured magnetic order is antiferromagnetic, k = (0, 0, 3/2), at low temperature (quoted by Wills, arXiv:cond-mat/0110624, 2001).", "A real order can be non-collinear, or repeat over a longer distance than any of the few arrangements that are calculated."], "ground_state": {"method": "r²SCAN+U", "program": "dft", "energy_above_hull_meV_per_atom": 0}, "notes_on_the_results": {"notes": ["By their coarse meshes of k-points, the list's energies can be several meV off.", "The crystal's relaxation began in space group R-3m with 26 atoms in the primitive cell, and didn't keep that symmetry.", "Spins are opposed in all of the Fe1–Fe2 pairs at 3.66 Å and in all of the Fe2–Fe2 pairs at 3.67 Å. The spins form (010) layers 1.8 Å apart, two up and two down.", "This is the lowest state found from eight collinear starts. The list's distances and energies, per Fe, are from rougher runs with fewer k-points, on the structure relaxed from parallel spins. With the two compared states relaxed and with the full k-points, this state lies 76 meV per Fe below parallel spins. In rougher runs, whose k-points may differ, another magnetic order has nearly the lowest one's energy, and a gap in r²SCAN+U that is about 0.3 eV narrower. The list leaves out further states, from −38 up.", "By our own fit to the orders' energies, the Fe–Fe pairs at 3.68 Å favour opposed spins, yet this order has 1/3 of them parallel. So a non-collinear order, which this search leaves out, is likely to be lower."]}}